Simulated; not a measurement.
{"title": "Electromigration: the electrons' wind on dissolved Mn as it jumps into a vacancy of Rh", "method": "Plane-wave PAW DFT, at 570 eV with a Fermi–Dirac smearing of 0.1 eV and no spin–orbit coupling, in a cell of 64 sites at the cold lattice. r²SCAN relaxed this named jump's ends, from shaken starts, and its path, by a nudged elastic band of five images, and searched its start and top for lower electronic states. Other routes through the crystal weren't searched here. On a spline through that band, and with no further relaxation, 17 images (half of them by symmetry) gave self-consistent Hamiltonians on 5×5×5 k-points, which the program projected on s, p and d orbitals on 2×2×2. The highest energy is that of a parabola through the top three. The wind is from our own script, and not from that program. It sets each Hamiltonian into the infinite crystal, solves for the scattered waves at the Fermi level (broadened by 0.06 eV) to all orders, fills them as a current would with one relaxation time for all, in both spins, and sums their work on the atom and its yielding neighbours. Between images it interpolates the Hamiltonians by a cubic, and takes more points of that wherever the force peaks. PBEsol and RPBE take the same path, scaled to each one's own volume of the crystal, and start from the same spin state. This is a jump in the bulk, whereas atoms in a thin line mostly move along its boundaries and faces.", "our tests": "From cells of 64 sites to ones of 108 or 125, r²SCAN's K changed by 1 to 11% for the own atoms of Al, Cu and Mo, by 9 µΩ·cm (over half of a value near zero) for Rh's, and by 40% for Ni in NiAl. From about 100 sites to twice as many, it changed by 7% for that jump and by 4% for one of Al in CuAl2. Twice as many images changed it by 2% or less for Mn in Cu and Nb in Al3Nb, by 3 and 12 µΩ·cm (17% and nearly all, of values near zero) for Ir in IrAl and Rh in RhSi, and by 6 to 48% for Co in Cu, Rh, Ir, W and Co2Si, whose electronic state seems to switch on the way. A band of 11 images changed it by at most 5% in five crooked jumps, and twice the broadening raised Mo's by 11%. On unrelaxed jumps in PBEsol, a rough second route through the program's own linear response gave the force at the top within about 15% in Cu and Al and 35% in Mo. The single relaxation time is untested, and matters most where electrons and holes nearly cancel.", "lab check": "This method missed its lab check. Against 14 firmly measured effective charges times resistivities, nearly all in noble or simple metals, the main method had the wrong sign in 1 (sodium, whose cold cell distorted), and erred by a factor of 1.7 on average, with a wrong sign counted as tenfold. Against 14 less certain ones it had the wrong sign in 4, and the factor was 3.3. In transition metals its sign was wrong in 3 of 4. Most measurements include the direct force, and laboratories differ severalfold. We found none for Ru, Mo, Rh, Ir, W or a compound.", "host": {"formula": "Rh", "structure": "fcc", "space group": "Fm-3m (225)", "a, b and c in r²SCAN, Å": [3.802, 3.802, 3.802]}, "jump": {"sites": "from the Rh site to another", "length, Å": 2.69, "in units of a, b and c": [0.0, 0.5, 0.5]}, "result": {"about": "K is the current's work over the whole jump, divided by the jump's length, the charge e and the current density. It's negative where the atom is pushed along the electrons' flow, towards the anode, and K over the metal's resistivity is the wind's part of this jump's effective charge Z*. The field's direct force isn't in it. An element's measured Z* combines all the jumps that carry it through the crystal, and a solute's also has the flow of vacancies around it.", "the wind's coefficient K, in µΩ·cm, for a current along the jump": {"r²SCAN": 23, "PBEsol": 25, "RPBE": 25}, "K with the Fermi level 0.05 eV lower and higher, in r²SCAN": [23, 24], "direction": "As calculated, with the current along the jump, the wind pushes it against the electrons' flow in each method, and their range is 8% of their mean. K's real sign may be the opposite, since this method often had the wrong sign against the few, uncertain measurements in transition metals.", "the size of its mean force at 10 MA/cm², in r²SCAN, eV/µm": 0.023, "the highest energy over the start, with no current, eV": {"r²SCAN": 0.95, "PBEsol": 1.18, "RPBE": 0.94}, "rates": {"about": "The common logarithm of (kT/h) exp(−E/kT), per second, for this jump once the vacancy is there, with the highest energy as E. The prefactor is assumed, so it may be a power of ten or two off. In our tests, larger cells changed such barriers by up to 7%, or by up to about 2.5 powers of ten at 105 °C.", "105 °C": {"r²SCAN": 0.2, "PBEsol": -2.8, "RPBE": 0.4}, "400 °C": {"r²SCAN": 6.0, "PBEsol": 4.3, "RPBE": 6.1}}}, "along the path, in r²SCAN": {"the atom's progress along the jump at each image, Å": [0.07, 0.22, 0.37, 0.52, 0.68, 0.85, 1.01, 1.18, 1.34, 1.51, 1.68, 1.84, 2.01, 2.17, 2.32, 2.47, 2.62], "energy at each image, eV": [0.0, 0.04, 0.16, 0.33, 0.52, 0.69, 0.83, 0.92, 0.95, 0.92, 0.83, 0.69, 0.52, 0.33, 0.16, 0.04, 0.0], "K in each stretch between images, µΩ·cm": [35, 43, 47, 42, 26, 10, 1, -2, -2, 1, 10, 26, 42, 47, 43, 35], "its nearest atoms in r²SCAN, Å": {"at the start": ["4 Rh at 2.66", "1 Rh at 2.67", "1 Rh at 2.68", "4 Rh at 2.71", "1 Rh at 2.76"], "at the top": ["4 Rh at 2.46", "4 Rh at 2.95"]}, "its moment at each image, μB": [3.7, 3.8, 3.8, 3.9, 3.9, 3.9, 3.9, 3.9, 3.9, 3.9, 3.9, 3.9, 3.9, 3.9, 3.8, 3.8, 3.7], "the whole defect's resistivity, µΩ·cm per at.%": {"by our script, with Ziman's formula, along the jump": {"at the start": 4.32, "at the middle image": 4.84}, "at the start, as a mean over directions": {"by that formula": 4.82, "by the program's own solver, in r²SCAN": 4.78}}}, "series": ["The electrons' wind on dissolved Mn in conductors for wiring", "The electrons' wind on atoms that jump 2.69 Å into a vacancy of Rh"], "structures, in r²SCAN": {"crystal": {"primitive vectors, Å": [[0.0, 1.9011, 1.9011], [1.9011, 0.0, 1.9011], [1.9011, 1.9011, 0.0]], "atoms, Å": ["Rh 0 0 0"], "supercell, in primitive vectors": [[4, 0, 0], [0, 4, 0], [0, 0, 4]]}, "the jump's two sites, Å": [[0.0, 0.0, 0.0], [0.0, 1.9011, 1.9011]], "the atom and its nearest at the start, from its first site": ["Mn 0 0.05 0.05", "Rh 1.906 0.013 1.902", "Rh 1.906 1.903 0.013", "Rh -1.906 0.014 1.903", "Rh -1.906 1.903 0.014", "Rh 0 -1.879 1.904", "Rh 0 1.904 -1.878", "Rh -1.892 0.001 -1.891", "Rh -1.892 -1.892 0.001", "Rh 1.892 0 -1.892", "Rh 1.892 -1.892 0", "Rh 0 -1.899 -1.899", "Rh 0 0.017 3.775", "Rh 0 3.775 0.017", "Rh -3.793 0 0", "Rh 3.793 0 0", "Rh 0 -3.791 0", "Rh 0 0 -3.791"], "the atom and its nearest at the top, from its first site": ["Mn 0 0.95 0.95", "Rh 2.035 1.928 -0.027", "Rh 2.035 -0.027 1.928", "Rh -2.035 -0.027 1.928", "Rh -2.035 1.928 -0.026", "Rh 0 -1.845 1.879", "Rh 0 1.879 -1.845", "Rh 0 0.022 3.746", "Rh 0 3.746 0.022", "Rh -1.882 0.002 -1.864", "Rh 1.882 1.899 3.765", "Rh -1.882 -1.865 0.002", "Rh 1.882 3.766 1.899", "Rh -1.883 1.899 3.766", "Rh 1.883 0.002 -1.865", "Rh -1.883 3.766 1.899", "Rh 1.883 -1.865 0.002", "Rh 0 3.772 3.771", "Rh 0 -1.87 -1.87"]}, "run_times": ["r²SCAN relaxation of the perfect crystal (1 atoms): 4 s on 8 vCPUs (AMD EPYC).", "r²SCAN relaxations and nudged elastic band in the DFT code (63 atoms): 2,831 s on 16 vCPUs (AMD EPYC).", "r²SCAN single points along a jump, with their models in local orbitals, in the DFT code (63 atoms): 2,901 s on 16 vCPUs (AMD EPYC).", "PBEsol stresses of the perfect crystal, for its volume, in the DFT code (1 atoms): 6 s on 8 vCPUs (AMD EPYC).", "PBEsol single points along a jump, with their models in local orbitals, in the DFT code (63 atoms): 2,240 s on 16 vCPUs (AMD EPYC).", "RPBE stresses of the perfect crystal, for its volume, in the DFT code (1 atoms): 6 s on 8 vCPUs (AMD EPYC).", "RPBE single points along a jump, with their models in local orbitals, in the DFT code (63 atoms): 2,071 s on 16 vCPUs (AMD EPYC).", "r²SCAN residual resistivity in the DFT code (63 atoms): 439 s on 16 vCPUs (AMD EPYC)."]}